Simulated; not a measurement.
{"formula": "BeSiN2", "space_group": "I-42d", "property": "point defect", "of": {"defect": "Be vacancy"}, "method": {"name": "r²SCAN supercell at one k-point, searched from several starting structures in PBEsol, corrected for its size, and set against HSE06's band edges", "program": "VASP 6.6.1, with our DFT code for the band edges and the permittivity, and pydefect 0.10.1 for the correction", "known_error": "This sort of defect wasn't checked systematically, but donors' levels deeper than 0.1 eV were 0.4 eV from measured ones on average, and anion vacancies' 0.6 eV, and localised holes were up to 0.8 eV too deep; formation energies were 0.5 eV off for Schottky and Frenkel pairs, nearly all in halides, and a like calculation of neutral oxygen vacancies was 0.8 eV off."}, "notes": ["Charges from +4 to −2 were calculated, in a supercell of 96 atoms whose images lie 9.5 Å apart. There, at one mean-value k-point, away from Γ, VASP relaxed 33 defect structures with PBEsol, and then, with r²SCAN, the best at each charge that the defect held. A relaxation stops, often at its first step in the second functional, once it is predicted to gain under 4 meV more in the first or 8 meV in the second, and that gain is counted. One that runs out of steps may have up to 50 meV left. The size correction (after Kumagai and Oba) uses a static permittivity of 8.2 to 8.4 by axis.", "Aligned by the mean electrostatic potential, HSE06's valence-band top lies 0.69 eV below r²SCAN's, and its conduction-band bottom 0.03 eV below r²SCAN's, whose gap is 4.21 eV with the supercell's settings. Unless it is said below, a deep level stays put while those edges move, so its depth changes by that edge's shift.", "At a charge of 0 or above, the vacancy's holes can bond the anions around it in many ways. So further starting structures brought those anions together, or moved one towards the empty site. The most promising new structures, if any, were also relaxed in r²SCAN, and count where it finds them clearly lower. A still lower one isn't ruled out.", "N₂ is taken as no richer than at 1000 K and 1 bar, and all else is at 0 K.", "The remaining notes are on the crystal's structure and ground state.", "The gap in r²SCAN is typically 20 to 30% too narrow, by our tests."], "caution": "Some of these results are doubtful; see the notes after them.", "values": {"host_band_gap_eV": 4.87, "stable_charges": null, "transition_levels": [{"charges": "0/-1", "above_valence_band_eV": null, "below_conduction_band_eV": null}, {"charges": "-1/-2", "above_valence_band_eV": 2.68, "below_conduction_band_eV": 2.19, "kind": "hole localised at the defect"}], "formation_energy_with_fermi_level_at_valence_band_top_eV": {"+4": 3.33, "0": null, "-1": 7.19, "-2": 9.87}, "formation_energy_with_fermi_level_in_mid_gap_eV": 4.76, "growth_for_these_energies": {"favours_the_defect": "most", "chemical_potentials_from_elements_at_0_K_eV": {"Be": -1.91}, "in_equilibrium_with": ["N₂ gas at 1000 K and 1 bar", "solid Si₃N₄ from the Materials Project"]}, "opposite_growth": {"chemical_potentials_from_elements_at_0_K_eV": {"Be": -0.25}, "in_equilibrium_with": ["elemental Si", "solid Be₃N₂ from the Materials Project"], "adds_to_formation_energy_eV": 1.66}, "unpaired_electrons": {"-1": 1, "-2": 0}, "capture_of_a_carrier": {"charge_before": -1, "captures": "electron", "zero_phonon_line_eV": 2.19, "relaxation_energy_eV": 0.78, "mean_phonon_energy_meV": 99, "huang_rhys_factor": 7.8, "classical_barrier_to_nonradiative_capture_eV": 0.64, "emission_peak_if_radiative_eV": 1.41, "emission_width_at_300_K_eV": 0.67}}, "structure": {"cell": {"a": 4.051, "c": 8.116}, "sites": [["Be", "4a", 0, 0, 0], ["Si", "4b", 0, 0, 0.5], ["N", "8d", 0.2558, 0.25, 0.125]], "relaxed_in": "r²SCAN", "starting_structure": "a calculated one from the Alexandria database"}, "ground_state": {"method": "r²SCAN", "program": "our DFT code", "energy_above_hull_meV_per_atom": 0, "magnetic_order": "none"}, "notes_on_the_results": {"notes": ["At the level (−1/−2) the hole is localised on a single N (one with 1 Be and 2 Si neighbours). Its energy is taken from the orbital that it empties, in the distorted cell with that orbital filled, since r²SCAN would spread it out, and moves with the valence-band top from r²SCAN to HSE06.", "At a charge of −2, its 4 nearest N (at first 1.77 Å away) move about 0.15 Å outwards. At a charge of +4, one N atom nearby moves 1.9 Å, into the empty site, and then has 3 N at 1.53 to 1.57 Å. At a charge of −1 the defect has the localised hole. 69% of its orbital is on one N. The N's bond to Be, of 1.67 Å, lengthens by 0.05 Å, and its 2 bonds to Si, of 1.68 Å, lengthen by 0.07 Å.", "At a charge of +2 it or the atoms near it can rearrange, but the best such structure that was found misses being stable by 0.28 eV where it comes nearest: one N atom nearby moves 1.9 Å, into the empty site, and then has 3 N at 1.55 to 1.59 Å.", "At a charge of −1 the defect can capture an electron from the conduction-band bottom, which frees 2.19 eV. The atoms then move, by 0.8 amu^½ Å in mass-weighted distance, and give 0.78 eV to phonons, so the emission peaks at 1.41 eV. Of that relaxation, 0.22 eV is the correction for the cell's size, mostly for the ions' polarisation beyond it. The motion and its forces are only those within the cell. By the forces that set off that motion, the phonons' mean energy is 99 meV, and so the Huang–Rhys factor is 7.8. That makes the band 0.65 eV wide at half its height in the cold, and 0.67 eV at 300 K. The two states' parabolas cross 0.64 eV up, which is the classical barrier to capture without light. Any error in HSE06's gap passes into these energies. Stiff modes rule the phonons' mean energy, so the Huang–Rhys factor is a lower bound. In our tests in GaN, this method's emission peaks were 0.15 to 0.9 eV too low.", "These further numbers aren't settled. States at a charge of +3, +1 and 0 aren't counted, since this method can't put a further, loosely held hole on the same footing as the trapped first one. If they are counted, then by r²SCAN's own states, at +4, +3, +2, +1, 0, −1 and −2, without the trapped one, (+2/+1) lies 1.14 eV inside the valence band, (+4/+1) lies 0.23 eV above the valence-band top, the metastable (+4/+3) lies 0.90 eV above the valence-band top, (+1/0) lies 1.42 eV above the valence-band top and (0/−1) lies 2.00 eV above the valence-band top.", "Whether a charge more positive than 0 is stable isn't known, since that turns on an energy that this method can't give.", "These numbers aren't settled, and are only for information. The charges that came out stable are +4, −1 and −2. With the Fermi level at the valence-band top, the formation energy came out at 5.15 eV at a charge of +2 and 6.98 eV or less at 0. A bound isn't a run's energy, but that of the next charge with a weakly bound carrier added. Counted from the valence-band top, the runs put the level (+4/−1) at 0.77 eV.", "The size correction reaches 3.3 eV, so the energy at a charge of +4 is less sure. At a charge of +4 it has in effect become N on Be's site beside a vacancy of N. No barrier to that change was calculated, so a plain vacancy may persist, with other levels. Only the nearest neighbours are listed, so longer bonds may be left out. HSE06 often makes so wide a gap too narrow, by a few tenths of an eV or, in the widest, by over 2 eV, so levels may lie further from one edge or both than is given, and one just inside the true gap may be missed. The edges' error also passes into the formation energies of charged states, and of those with a shallow or localised carrier.", "Another form of this crystal is 2 meV per atom lower, so this one may be unstable to a distortion that this supercell can't hold."]}, "run_times": {"this_property": ["Our DFT code, r²SCAN single point (8 atoms, 128 k-points): 5 s on 4 vCPUs (Intel Xeon).", "Our DFT code, HSE06 single point with band energies (8 atoms, 75 k-points, bands at 1 k-point): 8 s on 16 vCPUs (Intel Xeon).", "Our DFT code, r²SCAN single point with band energies (8 atoms, 245 k-points, bands at 4 k-points): 5 s on 4 vCPUs (Intel Xeon).", "Our DFT code, r²SCAN DFPT Γ-point phonons, permittivity and Born charges with their ground state (8 atoms, 128 k-points, further k-points of its own for the field's response): 17 s on 4 vCPUs (AMD EPYC).", "pydefect, finite-size charge corrections, 38 runs: 1 to 4 s each on 4 vCPUs, summing to 92 s.", "Its runs, timed or not, include those on the perfect crystal, and any on an element, but not those behind its hull of competing phases."]}}